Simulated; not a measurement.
{"material": "amorphous SiO₂/largely crystalline HfO₂ with an oxide layer of 50% Dy and 50% In, at 3.6×10¹⁴ cations/cm²", "family": "thinner and thicker dipole layers between amorphous silica and largely crystalline hafnia", "design": {"dopant": "Dy", "codopant": "In", "share": 50, "cations": 4}, "added_cations_1e14_per_cm2": {"Dy": 1.81, "In": 1.81}, "method": "Learned potentials made this structure. NEP89 quenched the two films, and PET-MAD relaxed them, and then, with every mass set to 25 u, melted the middle of the stack at 5000 K, held it at 3200 K for 4.5 ps, cooled it to 1400 K in 9 ps and then to 100 K, and relaxed it. r²SCAN in our DFT code at 500 eV (PAW, Γ point, dipole correction) then relaxed it for up to 12 steps, towards 0.12 eV/Å. Atoms tagged 0 stayed where the potentials put them, and those tagged 2 moved as one body. The undoped stacks' and crystalline oxides' values were calculated beforehand in our DFT code, with the same PAW files. A threshold shift is the vacuum step of a blank, which is the same stack with a layer of HfO₂, less this stack's. The learned potential is poor for open 4f shells, so it melted Y in place of Dy, and only the DFT relaxation tells the two apart. There Dy is trivalent, with its 4f electrons held in the core, so their levels are left out of the gap. The blank's layer has as many cations as this one. What HSE06 adds to the blank is taken from a blank with eight. No cell was tested for whether bonds still join the silica to the hafnia.", "check_against_measurements": "At this dose the method failed its check. With La, Al and Y, mean shifts from the blank were 0.165 V off, where predicting no shift gives 0.166, though the three came out in the measured order. From the stack with no layer, which wasn't the check's zero, they were 0.05 V off. The measured values were interpolated or scaled from other doses, and the other elements and quantities are unchecked at this one. Measured with Dy alone, in other stacks: about −0.25 V from a 1 nm cap, of which an unknown share reached the interface (Van Elshocht et al., Journal of Vacuum Science and Technology B 27, 209, 2009). No measured shift was compared for In.", "limits": "There is no silicon channel, gate metal or fixed charge, and the layer was put at the interface by hand. The potentials have no explicit long-range electrostatics. PET-MAD's energies favour large dipoles more than r²SCAN's do, so it probably exaggerates differences between layers. The slab's free faces can set its gap. The melt's height is fixed by an assumed volume for each oxide, which the added thickness mostly repeats.", "note": "This is one small glass. Its step scatters from glass to glass by 0.6 to 1.2 V, depending on the layer, so only the mean of many is a prediction. A state's shares are as our DFT code divides it among the atoms, and another division would give other shares.", "caution": "Some of these results are doubtful; see the notes after them.", "zero_of_the_shifts": "The blank only adds HfO₂ to HfO₂, which should shift nothing, yet its vacuum step lies 0.21 ± 0.05 V from that of the stack with no layer, for an unknown cause. So the zero of these shifts is unsure by about that much, and those from the blank were mostly more negative than the measured ones. This layer's mean shift is negative from the blank and positive from the stack with no layer, so the calculation doesn't show which way it moves a threshold.", "threshold_shift_of_all_cells_V": {"mean": -0.118, "standard_error": 0.064, "cells": 128, "mean_from_the_stack_with_no_layer": 0.095}, "r2SCAN": {"vacuum_step_hafnia_less_silica_eV": -1.179, "slab_gap_eV": 3.474, "highest_filled_state_shares": {"O": 0.95, "Si": 0.0, "Hf": 0.04, "In": 0.0, "Dy": 0.01}, "lowest_empty_state_shares": {"O": 0.56, "Si": 0.16, "Hf": 0.06, "In": 0.22, "Dy": 0.0}, "threshold_shift_V": -0.195, "largest_force_left_eV_per_angstrom": 0.102, "dopants": {"Dy": {"effective_coordination_number": 5.71, "oxygen_bond_angstrom": 2.258, "share_of_its_oxygens_on_Si": 0.27, "share_of_its_oxygens_on_Hf": 0.82}, "In": {"effective_coordination_number": 4.85, "oxygen_bond_angstrom": 2.132, "share_of_its_oxygens_on_Si": 0.44, "share_of_its_oxygens_on_Hf": 0.67}}, "Si_O_Si_bridges": 43, "oxygens_on_one_Si": 9, "O_O_bonds": 0}, "structure_from_the_learned_potentials": {"cell_angstrom": [10.5, 10.5, 28.0], "elements": "O O O O Si O Si O O O O O Si O O Si Si Si O Si Si O O O Si O Si O O Si O O O Si O O O O O Si Si O O Si O O O O O Si Si O O O O O O Si Si O Si O O O Si Si O O Si O O Si O Hf Hf O O O O O O O O O O O O Hf O O Hf Hf O O O Hf Hf O O Hf O Hf Hf O Hf Hf Hf Hf O O Hf O Hf O O O O O O O O O O Hf O O O O Hf Hf Hf Hf O O O O Hf O Hf O O Hf O O O In O O O In Dy O Dy O", "tags": "0100111100100001010001101111000100100000111011001000101111110001101011012121122222111221122212221112111211211122221211112111212221121222222121111111111111", "positions_angstrom": [[7.958, 3.794, 7.858], [6.03, 8.518, 10.255], [5.118, 6.359, 5.558], [9.864, 5.05, 6.307], [2.914, 9.673, 9.766], [0.95, 2.862, 10.073], [4.595, 4.356, 10.398], [6.439, 7.436, 12.474], [9.252, 0.925, 8.009], [0.346, 1.408, 5.876], [4.231, 3.588, 11.778], [6.62, 9.999, 7.872], [1.799, 3.466, 8.82], [5.679, 4.941, 7.646], [5.818, 0.955, 5.699], [10.243, 6.576, 12.246], [1.825, 1.175, 6.554], [6.303, 7.045, 10.927], [1.164, 7.209, 6.765], [4.845, 2.131, 6.249], [5.746, 4.946, 6.014], [6.026, 3.708, 9.889], [5.706, 0.014, 14.847], [1.703, 10.051, 6.559], [1.006, 1.378, 10.749], [2.407, 9.063, 16.601], [8.902, 4.098, 12.963], [8.519, 2.651, 12.29], [5.318, 7.782, 7.887], [0.31, 5.913, 7.339], [3.46, 8.271, 6.213], [6.032, 1.646, 12.096], [8.858, 8.914, 9.038], [5.643, 9.071, 8.821], [2.892, 8.646, 11.072], [2.117, 8.838, 8.638], [7.311, 4.863, 5.549], [4.976, 3.59, 5.497], [1.847, 2.175, 7.842], [2.095, 8.552, 7.039], [9.06, 7.378, 9.586], [8.005, 0.053, 12.876], [7.863, 0.784, 10.339], [9.296, 1.217, 6.38], [9.802, 5.04, 11.91], [3.29, 4.029, 9.416], [4.357, 10.012, 9.139], [9.771, 6.56, 8.364], [7.682, 6.634, 10.092], [6.4, 3.652, 8.33], [5.002, 7.804, 6.287], [8.697, 2.614, 5.803], [10.023, 7.456, 10.9], [8.28, 0.032, 5.83], [10.354, 0.339, 10.292], [1.597, 0.417, 14.655], [5.059, 5.945, 10.674], [9.011, 0.07, 9.394], [7.627, 1.288, 11.916], [1.412, 6.856, 12.499], [6.719, 10.214, 6.234], [3.318, 1.574, 5.976], [5.481, 2.404, 7.759], [9.798, 4.258, 14.327], [1.948, 1.703, 13.691], [8.514, 4.124, 6.361], [2.359, 0.581, 10.295], [6.064, 8.851, 5.61], [4.843, 2.479, 12.818], [3.267, 8.452, 13.716], [1.253, 4.799, 8.071], [2.501, 8.0, 12.452], [6.412, 2.262, 20.679], [9.137, 9.177, 18.381], [7.876, 2.26, 22.072], [9.533, 7.093, 13.593], [7.487, 1.846, 17.5], [1.158, 5.763, 20.682], [1.159, 9.267, 20.679], [1.161, 2.266, 20.689], [9.134, 9.276, 20.481], [3.922, 7.516, 22.438], [7.701, 4.111, 19.03], [7.462, 9.61, 17.322], [2.133, 5.805, 16.52], [6.729, 4.008, 22.501], [3.886, 9.277, 20.482], [1.215, 0.402, 16.9], [3.549, 1.446, 13.23], [3.921, 4.014, 22.448], [5.298, 7.511, 20.972], [7.881, 5.76, 22.07], [4.853, 5.292, 16.736], [1.484, 7.515, 22.491], [9.137, 2.264, 20.489], [5.292, 0.513, 20.971], [6.562, 3.92, 17.438], [4.947, 9.15, 16.821], [9.961, 6.278, 16.468], [0.043, 0.516, 20.974], [5.07, 0.45, 18.714], [6.461, 7.71, 17.21], [3.635, 9.124, 18.376], [6.734, 7.511, 22.497], [3.58, 5.546, 18.241], [6.076, 0.527, 16.847], [7.881, 9.264, 22.068], [3.685, 2.076, 18.36], [7.896, 7.497, 18.594], [10.035, 0.514, 18.789], [2.631, 5.763, 22.068], [6.408, 9.262, 20.682], [2.629, 2.264, 22.076], [9.168, 4.015, 22.445], [3.15, 1.26, 16.451], [1.477, 0.513, 22.5], [2.379, 0.378, 18.619], [5.069, 7.463, 18.759], [2.676, 3.712, 17.79], [5.227, 3.228, 14.166], [9.168, 0.512, 22.446], [10.394, 4.165, 18.826], [5.006, 3.976, 18.904], [8.936, 5.649, 18.336], [6.726, 0.513, 22.497], [10.414, 9.246, 16.82], [3.919, 0.516, 22.444], [1.48, 4.017, 22.503], [0.046, 7.516, 20.969], [9.226, 2.489, 18.318], [1.117, 7.469, 17.081], [0.045, 4.012, 20.977], [8.791, 3.973, 16.847], [9.136, 5.766, 20.485], [9.173, 7.517, 22.438], [3.888, 5.761, 20.485], [2.63, 9.268, 22.066], [3.886, 2.268, 20.49], [5.293, 4.009, 20.976], [10.393, 7.473, 18.784], [6.41, 5.759, 20.686], [8.421, 6.061, 14.953], [2.536, 7.387, 18.55], [7.287, 5.818, 16.85], [7.223, 7.734, 15.225], [6.866, 9.078, 13.656], [0.189, 2.092, 16.865], [1.889, 3.105, 14.51], [5.177, 2.471, 16.866], [3.624, 10.09, 15.017], [0.481, 4.14, 16.115], [7.609, 4.932, 13.515], [3.758, 3.685, 15.577], [1.037, 1.615, 12.35]]}, "structure_after_r2SCAN": {"cell_angstrom": [10.5, 10.5, 28.0], "elements": "O O O O Si O Si O O O O O Si O O Si Si Si O Si Si O O O Si O Si O O Si O O O Si O O O O O Si Si O O Si O O O O O Si Si O O O O O O Si Si O Si O O O Si Si O O Si O O Si O Hf Hf O O O O O O O O O O O O Hf O O Hf Hf O O O Hf Hf O O Hf O Hf Hf O Hf Hf Hf Hf O O Hf O Hf O O O O O O O O O O Hf O O O O Hf Hf Hf Hf O O O O Hf O Hf O O Hf O O O In O O O In Dy O Dy O", "tags": "0100111100100001010001101111000100100000111011001000101111110001101011012121122222111221122212221112111211211122221211112111212221121222222121111111111111", "positions_angstrom": [[7.958, 3.794, 7.858], [5.995, 8.47, 10.254], [5.118, 6.359, 5.558], [9.864, 5.05, 6.307], [2.92, 9.67, 9.754], [0.952, 2.842, 10.068], [4.592, 4.287, 10.383], [6.556, 7.209, 12.37], [9.252, 0.925, 8.009], [0.346, 1.408, 5.876], [4.265, 3.436, 11.719], [6.62, 9.999, 7.872], [1.799, 3.466, 8.82], [5.679, 4.941, 7.646], [5.818, 0.955, 5.699], [10.342, 6.36, 12.066], [1.825, 1.175, 6.554], [6.293, 6.953, 10.823], [1.164, 7.209, 6.765], [4.845, 2.131, 6.249], [5.746, 4.946, 6.014], [6.046, 3.696, 9.886], [5.86, -0.407, 14.652], [1.703, 10.051, 6.559], [1.009, 1.335, 10.698], [2.597, 8.523, 16.374], [9.061, 3.846, 12.712], [8.65, 2.411, 12.07], [5.318, 7.782, 7.887], [0.31, 5.913, 7.339], [3.46, 8.271, 6.213], [6.105, 1.455, 11.932], [8.858, 8.914, 9.038], [5.643, 9.071, 8.821], [2.913, 8.661, 11.057], [2.117, 8.838, 8.638], [7.311, 4.863, 5.549], [4.976, 3.59, 5.497], [1.847, 2.175, 7.842], [2.095, 8.552, 7.039], [9.022, 7.364, 9.544], [8.111, -0.142, 12.748], [7.822, 0.645, 10.227], [9.296, 1.217, 6.38], [9.906, 4.841, 11.664], [3.289, 4.002, 9.399], [4.357, 10.012, 9.139], [9.771, 6.56, 8.364], [7.627, 6.587, 9.915], [6.4, 3.652, 8.33], [5.002, 7.804, 6.287], [8.697, 2.614, 5.803], [9.949, 7.382, 10.874], [8.28, 0.032, 5.83], [10.355, 0.308, 10.247], [1.802, -0.067, 14.395], [5.001, 5.892, 10.63], [9.029, 0.03, 9.349], [7.687, 1.088, 11.804], [1.522, 6.587, 12.147], [6.719, 10.214, 6.234], [3.318, 1.574, 5.976], [5.481, 2.404, 7.759], [9.974, 3.941, 14.062], [2.1, 1.31, 13.549], [8.514, 4.124, 6.361], [2.366, 0.593, 10.202], [6.064, 8.851, 5.61], [4.928, 2.267, 12.666], [3.433, 7.932, 13.569], [1.253, 4.799, 8.071], [2.625, 7.707, 12.271], [6.656, 1.672, 20.421], [9.346, 8.594, 18.131], [8.12, 1.67, 21.814], [9.755, 6.809, 13.489], [7.69, 1.316, 17.222], [1.402, 5.173, 20.424], [1.403, 8.677, 20.421], [1.405, 1.676, 20.431], [9.378, 8.686, 20.223], [4.166, 6.926, 22.18], [7.912, 3.544, 18.769], [7.645, 9.084, 17.158], [2.338, 5.229, 16.288], [6.973, 3.418, 22.243], [4.13, 8.687, 20.224], [1.376, -0.159, 16.692], [3.68, 1.187, 13.026], [4.165, 3.424, 22.19], [5.542, 6.921, 20.714], [8.125, 5.17, 21.812], [5.065, 4.806, 16.556], [1.728, 6.925, 22.233], [9.381, 1.674, 20.232], [5.536, -0.077, 20.713], [6.786, 3.368, 17.159], [5.142, 8.6, 16.569], [10.162, 5.741, 16.263], [0.287, -0.074, 20.716], [5.272, -0.112, 18.476], [6.655, 7.171, 16.988], [3.836, 8.583, 18.137], [6.978, 6.921, 22.239], [3.805, 5.011, 18.06], [6.275, 0.006, 16.642], [8.125, 8.674, 21.81], [3.88, 1.527, 18.125], [8.109, 6.926, 18.35], [10.266, -0.066, 18.511], [2.875, 5.173, 21.81], [6.652, 8.672, 20.424], [2.873, 1.674, 21.818], [9.412, 3.425, 22.187], [3.325, 0.699, 16.247], [1.721, -0.077, 22.242], [2.57, -0.184, 18.402], [5.28, 6.913, 18.529], [2.892, 3.181, 17.629], [5.398, 2.962, 14.01], [9.412, -0.078, 22.188], [10.602, 3.585, 18.553], [5.249, 3.408, 18.66], [9.143, 5.088, 18.1], [6.97, -0.077, 22.239], [10.607, 8.661, 16.564], [4.163, -0.074, 22.186], [1.724, 3.427, 22.245], [0.29, 6.926, 20.711], [9.431, 1.914, 18.063], [1.345, 6.903, 16.842], [0.289, 3.422, 20.719], [8.976, 3.413, 16.588], [9.38, 5.176, 20.227], [9.417, 6.927, 22.18], [4.132, 5.17, 20.227], [2.874, 8.677, 21.808], [4.13, 1.678, 20.232], [5.537, 3.419, 20.718], [10.617, 6.894, 18.543], [6.654, 5.169, 20.428], [8.628, 5.675, 14.759], [2.749, 6.842, 18.318], [7.498, 5.293, 16.578], [7.457, 7.352, 15.048], [7.123, 8.774, 13.53], [0.373, 1.54, 16.61], [2.031, 2.658, 14.438], [5.349, 1.936, 16.626], [3.807, 9.58, 14.827], [0.623, 3.619, 15.894], [7.774, 4.667, 13.279], [3.906, 3.262, 15.43], [1.08, 1.438, 12.301]]}, "notes_on_the_results": {"known_limit": "Where our DFT code holds a lanthanide's 4f shell in the core, it uses pslibrary's PAW files with an added f projector. That projector was set by agreement with VASP, so a repeat in VASP isn't wholly independent. "}, "run_times": ["melt and quench of 2 cells with the learned potential PET-MAD, 64 runs (154 atoms): 1,740 to 5,097 s each on 4 vCPUs (AMD EPYC, Intel Xeon).", "r²SCAN relaxation in our DFT code, 128 runs (154 atoms): 79 to 1,364 s each on 16 vCPUs (AMD EPYC, Intel Xeon).", "HSE06 single point in our DFT code, 4 runs (154 atoms): 399 to 471 s each on 16 vCPUs (AMD EPYC)."]}